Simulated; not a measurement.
{"title": "an adsorbed TaF₃ taking F from the terrace, and leaving as TaF₄, on Ta(110) with 9 F on the cell's terrace", "sort": "a metal adatom's uptake of a ligand, and its desorption", "process": "chemical etching, by neutral molecules or atoms in a vacuum, with no ions, light or solvent", "equation": "*TaF₃ + *F → TaF₄(g)", "notation": "A star marks an atom or group that is bound to the metal, and (g) one molecule in the gas. The adatom is written with every ligand that touches it, whether or not that also touches the terrace.", "surface": "Ta(110), with one Ta adatom as *TaF₃, and 9 further F on the terrace in each cell (7.3 per nm²). A learned potential relaxed 240 arrangements, and DFT 3 of the lowest that have just those ligands on the adatom, a further F near it and a whole terrace. The lowest that kept those ligands and the terrace in DFT began the search for paths. But the energies count from a form that r²SCAN+rVV10 puts about 0.90 eV lower. It came from a later check, which compared the minima that DFT had already met with any new ones that a learned potential proposed and DFT relaxed, with the further F at any distance. Another may be lower still.", "series": [{"series": "A metal's adatom takes a ligand from the terrace and desorbs (the element that it takes: F; the atoms of that element that it already has: 3; its other ligands, which are O atoms: 0; the atoms of that element on the cell's terrace: 9)", "what_changes": "the metal and its face", "here": "Ta on Ta(110)"}, {"series": "A metal's adatom takes a ligand from the terrace and desorbs (the metal and its face: Ta on Ta(110); the element that it takes: F; its other ligands, which are O atoms: 0; the atoms of that element on the cell's terrace: 9)", "what_changes": "the atoms of that element that it already has", "here": 3}, {"series": "A metal's adatom takes a ligand from the terrace and desorbs (the metal and its face: Ta on Ta(110); the element that it takes: F; the atoms of that element that it already has: 3; its other ligands, which are O atoms: 0)", "what_changes": "the atoms of that element on the cell's terrace", "here": 9}], "method": {"slab": "The slab was cut from the bulk crystal, with 4 atomic layers. The lowest 2 are held at the bulk's places. For this record DFT relaxed all but the 32 held atoms of the slab's 77 (Ta₆₅F₁₂), in a periodic cell of 11.41 by 11.41 Å at 109° (1.23 nm²) that is 22.5 Å high.", "dft": "Plane-wave PAW DFT, with a cutoff of 570 eV (around which the plane waves fade out), a 3×3 mesh of k-points shifted from Γ by 0.5 and 0.5 of a step, Gaussian smearing of 0.2 eV and a dipole correction. Each gas is one molecule in a box, at the same cutoff. Structures were converged on r²SCAN+rVV10's own forces, to 0.03 eV/Å unless a doubt says otherwise, by our optimiser, in which a learned potential only chooses the next point. Each energy is then a single point with a search for lower electronic states, magnetic ones included. The values in rev-vdW-DF2 and RPBE are such single points on r²SCAN+rVV10's structures, and not those methods' own minima or saddles. RPBE has no dispersion term, so can put a state that dispersion binds, as it does a large adsorbed molecule, far too high.", "search": "Paths were searched with the potential PET-MAD (PET-MAD-S 1.6, learned from r²SCAN without spin), with D3(BJ) added. From 8 choices of reacting atoms it relaxed 399 poses with the bonds half made, tried to climb from 58 of them to saddles, and drove the bonds from 40 other starts, and found 78 paths, repeats included. The choices were of these sorts: with F pulled along the terrace; with F pulled off the terrace. 8 of the lowest paths were then tried in DFT. Each saddle has a negative curvature in DFT, and was followed down on both sides. A lower path, or another reaction altogether, may exist. Beside those counts, a second search from 70 new starts, with another learned potential, offered DFT three further paths. DFT's choice at that stage came from it. The path from those searches leaves out a move of over 1 Å on the terrace. So a learned potential tried 264 hops, turns and uptakes, in search of a whole route, with any minima that the terrace's symmetry or an exchange of like atoms relates taken as one. DFT sized 1 route, by a few steps of relaxation at new minima, and across the proposed modes of new saddles. The record gives the best that DFT then followed, with each saddle converged and followed down on both sides. Not every saddle's vibrations were calculated, and at those without, only a few directions were tested for a second negative curvature.", "zero_point_terms": "They are harmonic, from the vibrations of 9 atoms at and around the reacting bonds, with all the others held.", "warnings": "The optimiser's points go through the program's interface for dynamics, which can warn of a trajectory's energy whenever the search jumps to an unrelated structure. A real change of electronic state at a given structure shows against its single point, and is then listed as a doubt."}, "known_errors": ["This sort of step hasn't been checked against measurements. In a related check of 14 measured bonds of H, O, Cl and I atoms to metals, r²SCAN+rVV10 overbound by a mean 12% (28% in the four with a halogen), where RPBE erred by 5%.", "In 25 such steps whose site and path were searched again, from other seeds and harder, the barrier moved by a mean 0.09 eV (16%). It fell by 0.1 to 0.2 eV in four, and rose by 0.1 to 0.5 eV in six. ", "Energies are electronic ones, extrapolated to no smearing, with no zero-point, thermal or entropy terms and no spin–orbit coupling. They hold for this slab and coverage, and the slab's size wasn't varied for this case.", "The adatom stands for one that a step edge, an ion or earlier etching has supplied, and the cost of making it isn't included. Real metals often etch through a thicker reacted layer, or as dimers and trimers, which weren't calculated."], "doubts": ["The leaving molecule has an open shell, for which semilocal DFT without spin–orbit coupling is less sure. That bears only on the energies to the gas."], "reacting_bonds": {"mechanism_searched": "The adatom binds one more F, which may also stay bound to the terrace. The path ends at the adsorbed TaF₄, if that has a minimum, and the desorption is then given only as an energy.", "bonds_to_form": ["Ta65–F71"], "bonds_free_to_break_or_stay": ["Ta52–F71", "Ta53–F71", "Ta56–F71"]}, "outcome": "4 saddles were found on the path. The step's largest rise is from the surface before the step to the products apart. At the path's end the new ligand is on 1 terrace atom.", "values": [{"quantity": "barrier", "definition": "The energy of saddle 4 less that of the surface before the step. It's the path's largest rise from a minimum to a later saddle.", "eV": {"r²SCAN+rVV10": 0.38, "rev-vdW-DF2": 0.36, "RPBE": 0.34}, "agreement": "The slab's 2 methods with dispersion span 0.02 eV, or 5% of r²SCAN+rVV10's value.", "zero_point_term_to_add_eV": {"r²SCAN+rVV10": 0.01}}, {"quantity": "reverse barrier", "definition": "The energy of saddle 4 less that of the path's end. It's the largest such rise on the way back from the path's end, from a minimum that has the new bond, and before any clearly lower one that lacks it.", "eV": {"r²SCAN+rVV10": 0.33, "rev-vdW-DF2": 0.37, "RPBE": 0.36}, "agreement": "The slab's 2 methods with dispersion span 0.04 eV, or 12% of r²SCAN+rVV10's value.", "zero_point_term_to_add_eV": {"r²SCAN+rVV10": -0.02}}, {"quantity": "largest rise", "definition": "Each method's own largest rise from one state to a later one, between the reactants and the products, among the states that it calculated. In r²SCAN+rVV10 it's from the surface before the step to the products apart.", "eV": {"r²SCAN+rVV10": 3.48, "rev-vdW-DF2": 2.94, "RPBE": 1.84}, "agreement": "The slab's 2 methods with dispersion span 0.54 eV, or 16% of r²SCAN+rVV10's value.", "zero_point_term_to_add_eV": {"r²SCAN+rVV10": 0.0}}, {"quantity": "reaction energy", "definition": "The energy of the products apart less that of the surface before the step. It's negative where the step releases energy. The surface after is the lowest of 4 relaxed forms.", "eV": {"r²SCAN+rVV10": 3.48, "rev-vdW-DF2": 2.92, "RPBE": 1.82}, "agreement": "The slab's 2 methods with dispersion agree on the sign, and span 0.56 eV, or 16% of r²SCAN+rVV10's value. RPBE, without dispersion, has the same sign as r²SCAN+rVV10.", "zero_point_term_to_add_eV": {"r²SCAN+rVV10": 0.0}}, {"quantity": "reaction energy before anything leaves", "definition": "The energy of the path's end less that of the surface before the step. The path's end may not be the adsorbed product's lowest form.", "eV": {"r²SCAN+rVV10": 0.05, "rev-vdW-DF2": -0.01, "RPBE": -0.02}, "agreement": "The slab's 2 methods with dispersion lie on both sides of zero, and span 0.06 eV.", "zero_point_term_to_add_eV": {"r²SCAN+rVV10": 0.03}}, {"quantity": "desorption energy of what leaves", "definition": "The energy of the products apart less that of the path's end. It includes the surface's relaxation afterwards, and no barrier to it was searched for. The path's end may not be the adsorbed product's lowest form.", "eV": {"r²SCAN+rVV10": 3.43, "rev-vdW-DF2": 2.94, "RPBE": 1.84}, "agreement": "The slab's 2 methods with dispersion agree on the sign, and span 0.49 eV, or 14% of r²SCAN+rVV10's value. RPBE, without dispersion, has the same sign as r²SCAN+rVV10.", "zero_point_term_to_add_eV": {"r²SCAN+rVV10": -0.03}}, {"quantity": "reaction energy to the lowest adsorbed product found", "definition": "The energy of the lowest adsorbed product found, less that of the surface before the step. It came from a later check, which compared the minima that DFT had already met with any new ones that a learned potential proposed and DFT relaxed. No path to it is given. In it the adatom is on 4 terrace atoms, and has F at 1.87 Å (clear of the terrace), F at 1.99 Å (on 1 terrace atom), F at 2.01 Å (on 1 terrace atom) and F at 2.05 Å (on 1 terrace atom).", "eV": {"r²SCAN+rVV10": -0.2, "rev-vdW-DF2": -0.25, "RPBE": -0.15}, "agreement": "The slab's 2 methods with dispersion agree on the sign, and span 0.05 eV, or 25% of r²SCAN+rVV10's value. RPBE, without dispersion, has the same sign as r²SCAN+rVV10."}, {"quantity": "desorption energy from the lowest adsorbed product found", "definition": "The energy of the products apart less that of this adsorbed product. No barrier to it was searched for.", "eV": {"r²SCAN+rVV10": 3.69, "rev-vdW-DF2": 3.17, "RPBE": 1.96}, "agreement": "The slab's 2 methods with dispersion agree on the sign, and span 0.52 eV, or 14% of r²SCAN+rVV10's value. RPBE, without dispersion, has the same sign as r²SCAN+rVV10."}], "rate_constants": {"about": "log₁₀ of rates in s⁻¹ over one saddle at one site, by harmonic transition-state theory. Each takes its method's energies, and r²SCAN+rVV10's quantum vibrations of the atoms that the zero-point terms cover, with those under 50 cm⁻¹ raised to that. The spread is that of the methods with dispersion. It isn't the whole error, since tunnelling, other paths, anharmonic motion and the other atoms' entropy are left out. None is given where a barrier is too low for the theory, or from a molecule that the method binds by under 3kT. They haven't been checked against measurements, and aren't rates of growth or etching.", "tables": [{"of": "From the surface before the step over saddle 4. The products lie above this saddle, so the whole step can be far slower.", "rates": [{"celsius": 25, "log10_per_second": {"r²SCAN+rVV10": 5.6, "rev-vdW-DF2": 6.0, "RPBE": 6.2}, "spread_in_decades": 0.4}, {"celsius": 250, "log10_per_second": {"r²SCAN+rVV10": 8.4, "rev-vdW-DF2": 8.6, "RPBE": 8.8}, "spread_in_decades": 0.2}, {"celsius": 600, "log10_per_second": {"r²SCAN+rVV10": 9.9, "rev-vdW-DF2": 10.0, "RPBE": 10.1}, "spread_in_decades": 0.1}]}, {"of": "Backwards from the path's end over saddle 4.", "rates": [{"celsius": 25, "log10_per_second": {"r²SCAN+rVV10": 7.2, "rev-vdW-DF2": 6.5, "RPBE": 6.6}, "spread_in_decades": 0.7}, {"celsius": 250, "log10_per_second": {"r²SCAN+rVV10": 9.5, "rev-vdW-DF2": 9.2, "RPBE": 9.2}, "spread_in_decades": 0.3}, {"celsius": 600, "log10_per_second": {"r²SCAN+rVV10": 10.8, "rev-vdW-DF2": 10.6, "RPBE": 10.6}, "spread_in_decades": 0.2}]}]}, "notes": ["In the surface after the step the other adsorbed F atoms are in the lowest arrangement that was relaxed for this record, so the energies to the gas include their rearranging.", "rev-vdW-DF2's values are less sure, since the program warned of the surface before the step (density in vacuum)."], "states": {"about": "All of these are r²SCAN+rVV10's, unless a key names another method. An atom's number is its place in the cell, and a bonded neighbour is any atom within about 1.3 times the sum of the covalent radii, which at a saddle can be a mere contact. Energies count from the surface before the step, with any arriving gas far away. An imaginary wavenumber is from DFT's curvature along a direction that the optimiser's model gave, so its size is a lower limit. Atoms' moments are Hirshfeld's. Where a molecule has no bound empty level, its LUMO is a state of its box. A d band's centre is taken from 10 eV below the Fermi level to 5 eV above. The dipole is the whole cell's, and is positive where its positive end is on top.", "in_order": [{"state": "the surface before the step", "is": "a minimum", "energy_eV": 0.0, "lengths_Å": {"Ta65–F71": 4.54, "Ta52–F71": 2.28, "Ta53–F71": 2.29, "Ta56–F71": 2.17}, "bonded_neighbours_Å": {"Ta52": "F73 2.28, F71 2.28, 10 Ta at 2.82 to 3.33", "Ta53": "F76 2.26, F71 2.29, 10 Ta at 2.73 to 3.33", "Ta56": "F71 2.17, F72 2.22, 10 Ta at 2.76 to 3.37", "Ta65": "F67 1.87, F68 1.94, F66 1.94, Ta61 2.64, Ta49 3.07, Ta64 3.07", "F71": "Ta56 2.17, Ta52 2.28, Ta53 2.29"}, "bader_charges_e": {"Ta52": 0.35, "Ta53": 0.35, "Ta56": 0.44, "Ta65": 1.48, "F71": -0.78}, "work_function_eV": 4.29, "d_band_centres_from_the_fermi_level_eV": {"Ta52": 0.57, "Ta53": 0.61, "Ta56": 0.59, "Ta65": 0.27}, "dipole_e_Å": 0.48}, {"state": "the path's start", "is": "a minimum", "energy_eV": 0.0, "lengths_Å": {"Ta65–F71": 4.54, "Ta52–F71": 2.28, "Ta53–F71": 2.29, "Ta56–F71": 2.17}}, {"state": "saddle 1", "is": "a saddle", "energy_eV": 0.32, "lengths_Å": {"Ta65–F71": 4.18, "Ta52–F71": 2.29, "Ta53–F71": 2.27, "Ta56–F71": 2.15}, "angles_deg": {"Ta52–F71–Ta65": 65, "Ta53–F71–Ta65": 95, "Ta56–F71–Ta65": 145}, "imaginary_wavenumber_per_cm": 91, "bonded_neighbours_Å": {"Ta52": "F71 2.29, F73 2.30, 10 Ta at 2.81 to 3.34", "Ta53": "F71 2.27, F76 2.27, 10 Ta at 2.74 to 3.32", "Ta56": "F71 2.15, F72 2.22, 10 Ta at 2.75 to 3.38", "Ta65": "F67 1.86, F66 1.89, F68 1.95, Ta61 2.87, Ta49 2.89, Ta64 3.06", "F71": "Ta56 2.15, Ta53 2.27, Ta52 2.29"}, "bader_charges_e": {"Ta52": 0.35, "Ta53": 0.36, "Ta56": 0.44, "Ta65": 1.59, "F71": -0.77}, "moments_muB": {"cell": 0.3, "Ta52": 0.0, "Ta53": -0.01, "Ta56": 0.01, "Ta65": 0.22, "F71": 0.0}, "work_function_eV": 4.51, "dipole_e_Å": 0.33, "other_bonds_since_the_reactants": "Ta49–F66 parted"}, {"state": "intermediate 1", "is": "a minimum", "energy_eV": 0.23, "lengths_Å": {"Ta65–F71": 3.91, "Ta52–F71": 2.3, "Ta53–F71": 2.26, "Ta56–F71": 2.13}, "other_bonds_since_the_reactants": "Ta49–F66 parted"}, {"state": "saddle 2", "is": "a saddle", "energy_eV": 0.33, "lengths_Å": {"Ta65–F71": 3.84, "Ta52–F71": 2.32, "Ta53–F71": 2.27, "Ta56–F71": 2.12}, "angles_deg": {"Ta52–F71–Ta65": 65, "Ta53–F71–Ta65": 92, "Ta56–F71–Ta65": 145}, "imaginary_wavenumber_per_cm": 72, "bonded_neighbours_Å": {"Ta52": "F73 2.30, F71 2.32, 11 Ta at 2.81 to 3.53", "Ta53": "F71 2.27, F76 2.28, 10 Ta at 2.74 to 3.32", "Ta56": "F71 2.12, F72 2.21, 10 Ta at 2.75 to 3.35", "Ta65": "F66 1.87, F67 1.89, F68 1.95, Ta49 2.71, Ta61 3.08, Ta64 3.12, Ta52 3.53", "F71": "Ta56 2.12, Ta53 2.27, Ta52 2.32"}, "bader_charges_e": {"Ta52": 0.38, "Ta53": 0.37, "Ta56": 0.45, "Ta65": 1.59, "F71": -0.78}, "work_function_eV": 4.51, "dipole_e_Å": 0.34, "other_bonds_since_the_reactants": "Ta49–F66 parted"}, {"state": "intermediate 2", "is": "a minimum", "energy_eV": 0.2, "lengths_Å": {"Ta65–F71": 3.67, "Ta52–F71": 2.34, "Ta53–F71": 2.26, "Ta56–F71": 2.12}, "other_bonds_since_the_reactants": "Ta61–F67 formed, and Ta49–F66 parted"}, {"state": "saddle 3", "is": "a saddle", "energy_eV": 0.26, "lengths_Å": {"Ta65–F71": 3.65, "Ta52–F71": 2.33, "Ta53–F71": 2.28, "Ta56–F71": 2.13}, "angles_deg": {"Ta52–F71–Ta65": 67, "Ta53–F71–Ta65": 89, "Ta56–F71–Ta65": 145}, "imaginary_wavenumber_per_cm": 59, "bonded_neighbours_Å": {"Ta52": "F73 2.31, F71 2.33, 11 Ta at 2.85 to 3.48", "Ta53": "F76 2.28, F71 2.28, 10 Ta at 2.74 to 3.33", "Ta56": "F71 2.13, F72 2.21, 10 Ta at 2.76 to 3.34", "Ta65": "F66 1.87, F68 1.91, F67 1.95, Ta49 2.62, Ta61 3.07, Ta64 3.39, Ta52 3.48", "F71": "Ta56 2.13, Ta53 2.28, Ta52 2.33"}, "bader_charges_e": {"Ta52": 0.42, "Ta53": 0.36, "Ta56": 0.47, "Ta65": 1.57, "F71": -0.78}, "work_function_eV": 4.4, "dipole_e_Å": 0.41, "other_bonds_since_the_reactants": "Ta61–F67 formed, and Ta49–F66 and Ta64–F68 parted"}, {"state": "intermediate 3", "is": "a minimum", "energy_eV": 0.2, "lengths_Å": {"Ta65–F71": 3.55, "Ta52–F71": 2.4, "Ta53–F71": 2.21, "Ta56–F71": 2.14}, "other_bonds_since_the_reactants": "Ta52–Ta65, Ta52–F68 and Ta61–F67 formed, and Ta49–F66 and Ta64–F68 parted"}, {"state": "saddle 4", "is": "a saddle", "energy_eV": 0.38, "lengths_Å": {"Ta65–F71": 3.02, "Ta52–F71": 2.7, "Ta53–F71": 2.14, "Ta56–F71": 2.15}, "angles_deg": {"Ta52–F71–Ta65": 68, "Ta53–F71–Ta65": 86, "Ta56–F71–Ta65": 140}, "imaginary_wavenumber_per_cm": 19, "bonded_neighbours_Å": {"Ta52": "F68 2.30, F73 2.36, 11 Ta at 2.81 to 3.44", "Ta53": "F71 2.14, F76 2.29, 11 Ta at 2.76 to 3.59", "Ta56": "F71 2.15, F72 2.24, 10 Ta at 2.79 to 3.39", "Ta65": "F67 1.87, F66 1.87, F68 1.93, Ta49 2.62, Ta52 3.23, Ta53 3.59", "F71": "Ta53 2.14, Ta56 2.15"}, "bader_charges_e": {"Ta52": 0.42, "Ta53": 0.5, "Ta56": 0.48, "Ta65": 1.82, "F71": -0.77}, "work_function_eV": 4.55, "dipole_e_Å": 0.31, "other_bonds_since_the_reactants": "Ta52–F68 formed, and Ta49–F66, Ta61–Ta65, Ta64–Ta65 and Ta64–F68 parted"}, {"state": "the path's end", "is": "a minimum", "energy_eV": 0.05, "lengths_Å": {"Ta65–F71": 2.03, "Ta52–F71": 3.55, "Ta53–F71": 2.13, "Ta56–F71": 3.53}, "bonded_neighbours_Å": {"Ta52": "F68 2.13, F73 2.33, 11 Ta at 2.82 to 3.46", "Ta53": "F71 2.13, F76 2.33, 11 Ta at 2.72 to 3.43", "Ta56": "F72 2.21, 10 Ta at 2.76 to 3.39", "Ta65": "F67 1.87, F66 1.87, F68 2.02, F71 2.03, Ta49 2.66, Ta53 3.21, Ta52 3.22", "F71": "Ta65 2.03, Ta53 2.13"}, "bader_charges_e": {"Ta52": 0.46, "Ta53": 0.51, "Ta56": 0.24, "Ta65": 2.01, "F71": -0.74}, "work_function_eV": 4.87, "dipole_e_Å": 0.1, "other_bonds_since_the_reactants": "Ta52–Ta65, Ta52–F68 and Ta53–Ta65 formed, and Ta49–F66, Ta61–Ta65, Ta64–Ta65 and Ta64–F68 parted"}, {"state": "the surface after the step", "is": "a minimum", "bonded_neighbours_Å": {"Ta52": "F73 2.22, F70 2.28, 10 Ta at 2.73 to 3.36", "Ta53": "F77 2.21, 10 Ta at 2.73 to 3.36", "Ta56": "F74 2.22, F73 2.28, 10 Ta at 2.73 to 3.36"}, "bader_charges_e": {"Ta52": 0.32, "Ta53": 0.18, "Ta56": 0.31}, "work_function_eV": 4.51, "dipole_e_Å": 0.35}, {"state": "the leaving gas", "is": "a molecule of TaF₄", "lengths_Å": {"Ta65–F71": 1.86}, "bonded_neighbours_Å": {"Ta65": "F68 1.86, F66 1.86, F71 1.86, F67 1.86", "F71": "Ta65 1.86"}, "bader_charges_e": {"Ta65": 2.65, "F71": -0.66}, "moments_muB": {"molecule": 1.0, "Ta65": 0.88}, "homo_lumo_gap_eV": {"r²SCAN+rVV10": 2.52}}]}, "structures": {"about": "Positions in Å of the reacting groups and the atoms that hold them, with the vacuum along +z. The minima and saddles are r²SCAN+rVV10's. The slab is periodic in its plane, so two bonded atoms may be printed a cell apart.", "the path's start": "Ta49 3.82 5.44 12.97; Ta52 4.74 2.70 12.95; Ta53 6.63 5.45 12.93; Ta56 7.58 2.65 12.90; Ta61 1.03 5.32 12.92; Ta64 1.85 2.65 12.97; Ta65 1.97 4.66 15.29; F66 3.86 5.10 15.24; F67 0.78 5.50 16.45; F68 2.18 2.73 15.24; F71 6.29 3.66 14.32", "saddle 1": "Ta49 3.82 5.43 12.90; Ta52 4.72 2.72 12.94; Ta53 6.63 5.44 12.92; Ta56 7.59 2.64 12.89; Ta61 1.04 5.33 12.84; Ta64 1.86 2.68 13.00; Ta65 2.39 4.64 15.28; F66 4.16 4.70 15.92; F67 1.38 5.85 16.29; F68 2.19 2.70 15.26; F71 6.32 3.66 14.29", "saddle 2": "Ta49 3.82 5.41 12.86; Ta52 4.73 2.75 12.96; Ta53 6.63 5.42 12.96; Ta56 7.60 2.64 12.88; Ta61 0.99 5.38 12.88; Ta64 1.87 2.70 12.98; Ta65 2.80 4.63 15.25; F66 4.27 4.93 16.37; F67 1.33 5.73 15.67; F68 2.42 2.72 15.21; F71 6.39 3.63 14.33", "saddle 3": "Ta49 3.83 5.44 12.79; Ta52 4.72 2.74 13.01; Ta53 6.62 5.42 12.97; Ta56 7.57 2.65 12.90; Ta61 0.96 5.40 13.04; Ta64 1.87 2.71 12.87; Ta65 3.05 4.85 15.22; F66 4.10 5.89 16.36; F67 1.16 5.33 15.26; F68 3.16 2.94 15.31; F71 6.39 3.63 14.37", "saddle 4": "Ta49 3.83 5.45 12.76; Ta52 4.67 2.71 13.08; Ta53 6.62 5.43 12.98; Ta56 7.54 2.67 12.94; Ta61 1.02 5.37 12.90; Ta64 1.87 2.70 12.84; Ta65 3.94 4.92 15.32; F66 5.20 6.03 16.14; F67 2.26 5.16 16.08; F68 4.35 3.03 15.33; F71 6.66 3.89 14.47", "the path's end": "Ta49 3.81 5.42 12.77; Ta52 4.71 2.71 13.15; Ta53 6.61 5.43 13.12; Ta56 7.52 2.70 12.86; Ta61 1.00 5.36 12.90; Ta64 1.88 2.70 12.84; Ta65 4.33 5.03 15.35; F66 4.49 6.70 16.19; F67 2.76 4.51 16.22; F68 4.80 3.07 15.24; F71 6.36 5.08 15.20"}, "run_times": ["search for an adatom's site with the learned potential PET-MAD and D3(BJ), 2 runs (77 atoms): 440 to 537 s each on 16 vCPUs (AMD EPYC, Intel Xeon).", "r²SCAN+rVV10 relaxation, with the learned potential PET-MAD choosing the steps, 14 runs (72 to 77 atoms): 368 to 962 s each on 16 vCPUs (AMD EPYC, AMD EPYC 9755, Intel Xeon, Intel Xeon 6975P-C).", "r²SCAN+rVV10 single point, with a search for lower electronic states, 24 runs (72 to 77 atoms): 1,980 to 5,053 s each on 16 vCPUs (AMD EPYC, AMD EPYC 9755, Intel Xeon, Intel Xeon 6975P-C, Intel Xeon Platinum 8488C).", "r²SCAN+rVV10 relaxations of a molecule in the DFT code, from several shapes and spins (5 atoms): 1,522 s on 8 vCPUs (Intel Xeon).", "starts for a second search with the learned potential PET-MAD and D3(BJ), 2 runs (77 atoms): 313 to 319 s each on 8 vCPUs (AMD EPYC).", "searches for saddles and their ends with a learned potential, and not DFT, 7 runs (77 atoms): 22 to 67 s each on one shared H100.", "single points on a second search's paths with the learned potential PET-MAD and D3(BJ), 2 runs (77 atoms): 73 to 89 s each on 4 vCPUs (AMD EPYC).", "search for the step's paths with the learned potential PET-MAD and D3(BJ), 2 runs (77 atoms): 732 to 1,484 s each on 16 vCPUs (Intel Xeon).", "r²SCAN+rVV10 search for saddles and their ends in the DFT code, with the learned potential PET-MAD choosing the steps, 2 runs (77 atoms): 15,663 to 17,137 s each on 16 vCPUs (AMD EPYC 9755, Intel Xeon).", "relaxations with the learned potential PET-MAD and D3(BJ) (72 atoms): 455 s on 8 vCPUs (AMD EPYC).", "r²SCAN+rVV10 relaxation of a molecule in the DFT code, with the learned potential PET-MAD choosing the steps, 2 runs (5 atoms): 98 to 193 s each on 8 vCPUs (Intel Xeon).", "r²SCAN+rVV10 single point of a molecule in the DFT code, with a search for lower electronic states, 2 runs (5 atoms): 92 to 132 s each on 8 vCPUs (Intel Xeon).", "rev-vdW-DF2 single point of a molecule in the DFT code, with a search for lower electronic states (5 atoms): 95 s on 8 vCPUs (Intel Xeon).", "RPBE single point of a molecule in the DFT code, with a search for lower electronic states (5 atoms): 63 s on 8 vCPUs (Intel Xeon).", "rev-vdW-DF2 single point, with a search for lower electronic states, 2 runs (77 atoms): 1,477 to 1,777 s each on 16 vCPUs (AMD EPYC 9755).", "RPBE single point, with a search for lower electronic states, 2 runs (77 atoms): 1,507 to 1,555 s each on 16 vCPUs (AMD EPYC 9755).", "rev-vdW-DF2 single points on 3 structures in the DFT code, with a search for lower electronic states (77 atoms): 3,611 s on 16 vCPUs (Intel Xeon 6975P-C).", "RPBE single points on 3 structures in the DFT code, with a search for lower electronic states (77 atoms): 2,779 s on 16 vCPUs (Intel Xeon 6975P-C).", "r²SCAN+rVV10 force constants by finite differences in the DFT code, 6 runs (72 to 77 atoms): 3,205 to 7,277 s each on 16 vCPUs (AMD EPYC, AMD EPYC 9755, Intel Xeon).", "r²SCAN+rVV10 force constants by finite differences in the DFT code (5 atoms): 409 s on 8 vCPUs (AMD EPYC 9755).", "relaxations with a learned potential, and not DFT (77 atoms): 1 s on one shared H100.", "r²SCAN+rVV10 rough relaxation of a proposed saddle across its mode in the DFT code, with the learned potential PET-MAD choosing the steps, 4 runs (77 atoms): 399 to 1,037 s each on 16 vCPUs (AMD EPYC 9755).", "r²SCAN+rVV10 rough relaxation of a proposed minimum in the DFT code, with the learned potential PET-MAD choosing the steps, 3 runs (77 atoms): 371 to 521 s each on 16 vCPUs (AMD EPYC 9755).", "rev-vdW-DF2 single points on 5 structures in the DFT code, with a search for lower electronic states (77 atoms): 3,068 s on 32 vCPUs (Intel Xeon 6975P-C).", "RPBE single points on 5 structures in the DFT code, with a search for lower electronic states (77 atoms): 3,103 s on 32 vCPUs (AMD EPYC 9755)."]}